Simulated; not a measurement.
{"material": "amorphous Pr₂Zr₂O₇ on GaN", "family": "amorphous insulators on GaN and silicon carbide", "design": {"channel": "GaN", "host": "Zr", "guest": "Pr", "share": 0.5, "nitrogen": 0}, "what": "one periodic stack of amorphous Pr₂Zr₂O₇ and GaN(0001), with two interfaces", "formula": "Ga120Pr18Zr18H18N120O72", "method": "Quenched from the melt with the learned potential PET-MAD, and partly relaxed in r²SCAN (our DFT code) with the channel's inner planes held. The barriers use this stack's line-up, HSE06 edges for the channel, and dielectric-dependent PBE0 edges for the vibrating glass. The channel is two mirrored halves, whose backs are capped with hydrogen and face each other across a gap.", "check_against_measurements": {"summary": "Barriers for holes were compared with 18 photoemission values from three groups, mostly of simple oxides on GaN. A change of insulator within one group's values was 0.63 eV off, against 1.03 eV for predicting no change, but among the metal oxides alone it was hardly better than predicting no change. Barriers for electrons failed the same check (1.6 eV off, no better than no change), and oxynitrides, the interface's own dipole and the other properties are unchecked.", "properties": {"barrier for holes": {"bar": "missed, with an error in a change of 0.63 eV, where 0.5 was allowed and predicting no change gives 1.03", "least_change_taken_as_resolved": "0.65 eV"}}, "failed": {"barrier for electrons": "an error in a change of 1.63 eV, against a bar of 0.50 and 1.60 for predicting no change"}}, "known_limit": "Against 12 measured cases on GaN and SiC, ten of this method's conduction edges were within about 0.8 eV, as often high as low. MgO's was about 3 eV too low, and that of an oxide of Al and Ti 1.5 eV too high. So a change in the barrier for electrons between insulators was no better than predicting none. Where our DFT code holds a lanthanide's 4f shell in the core, it uses pslibrary's PAW files with an added f projector. That projector was set by agreement with VASP, so a repeat in VASP isn't wholly independent.", "caveats": ["The learned potential treated Pr as La. DFT has Pr with its 4f shell in the core, so the edges leave out any 4f levels.", "By our own rule, a cell is partly crystallised if its cations' strongest Bragg peak is over half a perfect crystal's. Glassy ones have 0.15 to 0.4 of it, and some lie between.", "The hybrid's gaps of these glasses can miss those of real films by about 2 eV either way. Silica's is 9.9 eV against a measured 8.9 (Afanas'ev and Stesmans, 2000), and MgO's barriers on GaN are 2.3 eV for holes and 0.1 for electrons, against a measured 1.2 and 2.8 (Supardan and colleagues, 2019)."], "against_photoemission": "This very pair wasn't compared. In the check's ZrO₂ on GaN, the insulator's conduction edge over the channel's valence edge is 0.32 eV below one group's measured value, and the barrier for holes is 0.75 eV above one group's measured value. This design may miss by another amount.", "quench_ps": 13.8, "partly_crystallised": false, "strongest_bragg_peak_of_the_cations": 0.369, "barriers_ev": {"electrons": 1.537, "holes": 0.868}, "r2scan_gap_at_one_k_point_ev": 2.289, "largest_force_left_ev_angstrom": 0.079, "structure_from_learned_potential": {"lattice_angstrom": [[9.567, 5.524, 0.0], [-9.567, 5.524, 0.0], [0.0, 0.0, 46.091]], "sites_fractional": [["Ga", 0.9997, 0.5014, 0.6054], ["Ga", 0.1632, 0.8326, 0.597], ["Ga", 0.9942, 0.9967, 0.6096], ["Ga", 0.1679, 0.345, 0.6121], ["Ga", 0.3332, 0.6743, 0.6109], ["Ga", 0.3259, 0.1671, 0.6094], ["Ga", 0.5033, 0.5043, 0.6125], ["Ga", 0.6636, 0.8359, 0.6082], ["Ga", 0.4961, 0.0012, 0.6073], ["Ga", 0.6644, 0.3324, 0.6091], ["Ga", 0.834, 0.6633, 0.6069], ["Ga", 0.8389, 0.1692, 0.6083], ["N", 0.1677, 0.6677, 0.5928], ["N", 0.3297, 0.0033, 0.5935], ["N", 0.1604, 0.1711, 0.5968], ["N", 0.3367, 0.5072, 0.5973], ["N", 0.4961, 0.8345, 0.5945], ["N", 0.4966, 0.3329, 0.5962], ["N", 0.6674, 0.668, 0.5956], ["N", 0.8319, 0.9995, 0.5941], ["N", 0.6673, 0.1671, 0.5954], ["N", 0.8299, 0.4961, 0.5934], ["N", 0.9967, 0.8337, 0.5932], ["N", 0.0029, 0.3364, 0.5942], ["Ga", 0.1676, 0.6642, 0.5505], ["Ga", 0.336, 0.0036, 0.5508], ["Ga", 0.1654, 0.1679, 0.5536], ["Ga", 0.3341, 0.5005, 0.5539], ["Ga", 0.4993, 0.8328, 0.5524], ["Ga", 0.4999, 0.3342, 0.5533], ["Ga", 0.6654, 0.6662, 0.553], ["Ga", 0.8329, 0.9998, 0.5524], ["Ga", 0.6678, 0.1675, 0.5527], ["Ga", 0.8322, 0.4989, 0.5516], ["Ga", 0.9966, 0.8338, 0.5506], ["Ga", 0.0009, 0.3325, 0.5522], ["N", 0.0, 0.5, 0.5385], ["N", 0.1667, 0.8333, 0.5385], ["N", 0.0, 0.0, 0.5385], ["N", 0.1667, 0.3333, 0.5385], ["N", 0.3333, 0.6667, 0.5385], ["N", 0.3333, 0.1667, 0.5385], ["N", 0.5, 0.5, 0.5385], ["N", 0.6667, 0.8333, 0.5385], ["N", 0.5, 0.0, 0.5385], ["N", 0.6667, 0.3333, 0.5385], ["N", 0.8333, 0.6667, 0.5385], ["N", 0.8333, 0.1667, 0.5385], ["Ga", 0.0, 0.5, 0.496], ["Ga", 0.1667, 0.8333, 0.496], ["Ga", 0.0, 0.0, 0.496], ["Ga", 0.1667, 0.3333, 0.496], ["Ga", 0.3333, 0.6667, 0.496], ["Ga", 0.3333, 0.1667, 0.496], ["Ga", 0.5, 0.5, 0.496], ["Ga", 0.6667, 0.8333, 0.496], ["Ga", 0.5, 0.0, 0.496], ["Ga", 0.6667, 0.3333, 0.496], ["Ga", 0.8333, 0.6667, 0.496], ["Ga", 0.8333, 0.1667, 0.496], ["N", 0.1667, 0.6667, 0.4822], ["N", 0.3333, 1.0, 0.4822], ["N", 0.1667, 0.1667, 0.4822], ["N", 0.3333, 0.5, 0.4822], ["N", 0.5, 0.8333, 0.4822], ["N", 0.5, 0.3333, 0.4822], ["N", 0.6667, 0.6667, 0.4822], ["N", 0.8333, 1.0, 0.4822], ["N", 0.6667, 0.1667, 0.4822], ["N", 0.8333, 0.5, 0.4822], ["N", 0.0, 0.8333, 0.4822], ["N", 1.0, 0.3333, 0.4822], ["Ga", 0.1667, 0.6667, 0.4397], ["Ga", 0.3333, 1.0, 0.4397], ["Ga", 0.1667, 0.1667, 0.4397], ["Ga", 0.3333, 0.5, 0.4397], ["Ga", 0.5, 0.8333, 0.4397], ["Ga", 0.5, 0.3333, 0.4397], ["Ga", 0.6667, 0.6667, 0.4397], ["Ga", 0.8333, 1.0, 0.4397], ["Ga", 0.6667, 0.1667, 0.4397], ["Ga", 0.8333, 0.5, 0.4397], ["Ga", 0.0, 0.8333, 0.4397], ["Ga", 1.0, 0.3333, 0.4397], ["N", 0.0, 0.5, 0.4258], ["N", 0.1667, 0.8333, 0.4258], ["N", 0.0, 0.0, 0.4258], ["N", 0.1667, 0.3333, 0.4258], ["N", 0.3333, 0.6667, 0.4258], ["N", 0.3333, 0.1667, 0.4258], ["N", 0.5, 0.5, 0.4258], ["N", 0.6667, 0.8333, 0.4258], ["N", 0.5, 0.0, 0.4258], ["N", 0.6667, 0.3333, 0.4258], ["N", 0.8333, 0.6667, 0.4258], ["N", 0.8333, 0.1667, 0.4258], ["Ga", 0.0, 0.5, 0.3833], ["Ga", 0.1667, 0.8333, 0.3833], ["Ga", 0.0, 0.0, 0.3833], ["Ga", 0.1667, 0.3333, 0.3833], ["Ga", 0.3333, 0.6667, 0.3833], ["Ga", 0.3333, 0.1667, 0.3833], ["Ga", 0.5, 0.5, 0.3833], ["Ga", 0.6667, 0.8333, 0.3833], ["Ga", 0.5, 0.0, 0.3833], ["Ga", 0.6667, 0.3333, 0.3833], ["Ga", 0.8333, 0.6667, 0.3833], ["Ga", 0.8333, 0.1667, 0.3833], ["N", 0.1667, 0.6667, 0.3695], ["N", 0.3333, 1.0, 0.3695], ["N", 0.1667, 0.1667, 0.3695], ["N", 0.3333, 0.5, 0.3695], ["N", 0.5, 0.8333, 0.3695], ["N", 0.5, 0.3333, 0.3695], ["N", 0.6667, 0.6667, 0.3695], ["N", 0.8333, 1.0, 0.3695], ["N", 0.6667, 0.1667, 0.3695], ["N", 0.8333, 0.5, 0.3695], ["N", 0.0, 0.8333, 0.3695], ["N", 1.0, 0.3333, 0.3695], ["H", 0.3333, 1.0, 0.3473], ["H", 0.1667, 0.1667, 0.3473], ["H", 0.3333, 0.5, 0.3473], ["H", 0.5, 0.8333, 0.3473], ["H", 0.6667, 0.6667, 0.3473], ["H", 0.6667, 0.1667, 0.3473], ["H", 0.8333, 0.5, 0.3473], ["H", 0.0, 0.8333, 0.3473], ["H", 1.0, 0.3333, 0.3473], ["Ga", 0.0036, 0.5017, 0.0008], ["Ga", 0.1767, 0.8336, 0.0009], ["Ga", 0.0056, 0.9986, 0.9951], ["Ga", 0.1719, 0.331, 0.9999], ["Ga", 0.3357, 0.665, 0.0025], ["Ga", 0.3393, 0.1654, 0.0004], ["Ga", 0.5046, 0.5004, 0.0015], ["Ga", 0.6654, 0.8311, 0.9977], ["Ga", 0.5036, 0.0017, 0.0012], ["Ga", 0.671, 0.3358, 0.9999], ["Ga", 0.8398, 0.6668, 0.9971], ["Ga", 0.8358, 0.1652, 0.0076], ["N", 0.1683, 0.6639, 0.0154], ["N", 0.3394, 0.0028, 0.0152], ["N", 0.1688, 0.1632, 0.0125], ["N", 0.3352, 0.4963, 0.0148], ["N", 0.5032, 0.8346, 0.0142], ["N", 0.5042, 0.3328, 0.0145], ["N", 0.6734, 0.6688, 0.0129], ["N", 0.8374, 0.9974, 0.012], ["N", 0.6711, 0.1692, 0.0149], ["N", 0.837, 0.5013, 0.0136], ["N", 0.0049, 0.8343, 0.0122], ["N", 0.005, 0.3325, 0.0138], ["Ga", 0.1669, 0.6668, 0.057], ["Ga", 0.3337, 0.0004, 0.0569], ["Ga", 0.1664, 0.1653, 0.0555], ["Ga", 0.3337, 0.4993, 0.0568], ["Ga", 0.5009, 0.8337, 0.0564], ["Ga", 0.5003, 0.3331, 0.0565], ["Ga", 0.6684, 0.6672, 0.0556], ["Ga", 0.8341, 0.9969, 0.0562], ["Ga", 0.6656, 0.1672, 0.0575], ["Ga", 0.8336, 0.501, 0.056], ["Ga", 0.0003, 0.8333, 0.055], ["Ga", 0.0026, 0.3352, 0.0572], ["N", 0.0, 0.5, 0.0702], ["N", 0.1667, 0.8333, 0.0702], ["N", 0.0, 0.0, 0.0702], ["N", 0.1667, 0.3333, 0.0702], ["N", 0.3333, 0.6667, 0.0702], ["N", 0.3333, 0.1667, 0.0702], ["N", 0.5, 0.5, 0.0702], ["N", 0.6667, 0.8333, 0.0702], ["N", 0.5, 0.0, 0.0702], ["N", 0.6667, 0.3333, 0.0702], ["N", 0.8333, 0.6667, 0.0702], ["N", 0.8333, 0.1667, 0.0702], ["Ga", 0.0, 0.5, 0.1127], ["Ga", 0.1667, 0.8333, 0.1127], ["Ga", 0.0, 0.0, 0.1127], ["Ga", 0.1667, 0.3333, 0.1127], ["Ga", 0.3333, 0.6667, 0.1127], ["Ga", 0.3333, 0.1667, 0.1127], ["Ga", 0.5, 0.5, 0.1127], ["Ga", 0.6667, 0.8333, 0.1127], ["Ga", 0.5, 0.0, 0.1127], ["Ga", 0.6667, 0.3333, 0.1127], ["Ga", 0.8333, 0.6667, 0.1127], ["Ga", 0.8333, 0.1667, 0.1127], ["N", 0.1667, 0.6667, 0.1266], ["N", 0.3333, 1.0, 0.1266], ["N", 0.1667, 0.1667, 0.1266], ["N", 0.3333, 0.5, 0.1266], ["N", 0.5, 0.8333, 0.1266], ["N", 0.5, 0.3333, 0.1266], ["N", 0.6667, 0.6667, 0.1266], ["N", 0.8333, 1.0, 0.1266], ["N", 0.6667, 0.1667, 0.1266], ["N", 0.8333, 0.5, 0.1266], ["N", 0.0, 0.8333, 0.1266], ["N", 1.0, 0.3333, 0.1266], ["Ga", 0.1667, 0.6667, 0.169], ["Ga", 0.3333, 1.0, 0.169], ["Ga", 0.1667, 0.1667, 0.169], ["Ga", 0.3333, 0.5, 0.169], ["Ga", 0.5, 0.8333, 0.169], ["Ga", 0.5, 0.3333, 0.169], ["Ga", 0.6667, 0.6667, 0.169], ["Ga", 0.8333, 1.0, 0.169], ["Ga", 0.6667, 0.1667, 0.169], ["Ga", 0.8333, 0.5, 0.169], ["Ga", 0.0, 0.8333, 0.169], ["Ga", 1.0, 0.3333, 0.169], ["N", 0.0, 0.5, 0.1829], ["N", 0.1667, 0.8333, 0.1829], ["N", 0.0, 0.0, 0.1829], ["N", 0.1667, 0.3333, 0.1829], ["N", 0.3333, 0.6667, 0.1829], ["N", 0.3333, 0.1667, 0.1829], ["N", 0.5, 0.5, 0.1829], ["N", 0.6667, 0.8333, 0.1829], ["N", 0.5, 0.0, 0.1829], ["N", 0.6667, 0.3333, 0.1829], ["N", 0.8333, 0.6667, 0.1829], ["N", 0.8333, 0.1667, 0.1829], ["Ga", 0.0, 0.5, 0.2254], ["Ga", 0.1667, 0.8333, 0.2254], ["Ga", 0.0, 0.0, 0.2254], ["Ga", 0.1667, 0.3333, 0.2254], ["Ga", 0.3333, 0.6667, 0.2254], ["Ga", 0.3333, 0.1667, 0.2254], ["Ga", 0.5, 0.5, 0.2254], ["Ga", 0.6667, 0.8333, 0.2254], ["Ga", 0.5, 0.0, 0.2254], ["Ga", 0.6667, 0.3333, 0.2254], ["Ga", 0.8333, 0.6667, 0.2254], ["Ga", 0.8333, 0.1667, 0.2254], ["N", 0.1667, 0.6667, 0.2393], ["N", 0.3333, 1.0, 0.2393], ["N", 0.1667, 0.1667, 0.2393], ["N", 0.3333, 0.5, 0.2393], ["N", 0.5, 0.8333, 0.2393], ["N", 0.5, 0.3333, 0.2393], ["N", 0.6667, 0.6667, 0.2393], ["N", 0.8333, 1.0, 0.2393], ["N", 0.6667, 0.1667, 0.2393], ["N", 0.8333, 0.5, 0.2393], ["N", 0.0, 0.8333, 0.2393], ["N", 1.0, 0.3333, 0.2393], ["H", 0.3333, 1.0, 0.2614], ["H", 0.1667, 0.1667, 0.2614], ["H", 0.3333, 0.5, 0.2614], ["H", 0.5, 0.8333, 0.2614], ["H", 0.6667, 0.6667, 0.2614], ["H", 0.6667, 0.1667, 0.2614], ["H", 0.8333, 0.5, 0.2614], ["H", 0.0, 0.8333, 0.2614], ["H", 1.0, 0.3333, 0.2614], ["O", 0.5466, 0.5522, 0.8661], ["Zr", 0.1695, 0.5453, 0.6771], ["Zr", 0.7237, 0.1775, 0.8663], ["Zr", 0.354, 0.3344, 0.9369], ["Pr", 0.8816, 0.4549, 0.8073], ["Pr", 0.6562, 0.663, 0.9291], ["O", 0.9024, 0.1509, 0.8659], ["Pr", 0.1848, 0.3678, 0.75], ["O", 0.3304, 0.648, 0.9631], ["O", 0.1364, 0.1326, 0.7643], ["O", 0.6355, 0.4246, 0.8157], ["Pr", 0.0321, 0.1542, 0.6767], ["Zr", 0.6049, 0.3922, 0.8591], ["O", 0.1136, 0.8019, 0.8683], ["O", 0.5043, 0.7205, 0.8128], ["O", 0.5217, 0.4991, 0.652], ["O", 0.3855, 0.2961, 0.8511], ["O", 0.6972, 0.1931, 0.9106], ["O", 0.6523, 0.8411, 0.6476], ["O", 0.2161, 0.8406, 0.9627], ["Zr", 0.4306, 0.7428, 0.7391], ["O", 0.5418, 0.1856, 0.8583], ["O", 0.353, 0.5049, 0.9144], ["O", 0.81, 0.5841, 0.703], ["O", 0.813, 0.9746, 0.6993], ["O", 0.6893, 0.1704, 0.7615], ["O", 0.4663, 0.9983, 0.6464], ["O", 0.3571, 0.4355, 0.7891], ["O", 0.3943, 0.1427, 0.758], ["O", 0.6788, 0.3411, 0.6499], ["Pr", 0.3304, 0.2116, 0.802], ["O", 0.2981, 0.6968, 0.6498], ["O", 0.4807, 0.9052, 0.7114], ["Pr", 0.8383, 0.4435, 0.9248], ["O", 0.205, 0.6742, 0.9132], ["O", 0.1516, 0.8406, 0.7565], ["Pr", 0.0704, 0.8406, 0.9317], ["O", 0.7562, 0.7993, 0.843], ["O", 0.6472, 0.8237, 0.9585], ["O", 0.0111, 0.9981, 0.9549], ["O", 0.6759, 0.329, 0.9601], ["O", 0.0291, 0.3929, 0.9062], ["O", 0.3477, 0.6254, 0.8585], ["Pr", 0.8676, 0.9635, 0.7486], ["Zr", 0.5092, 0.0778, 0.7363], ["Zr", 0.8422, 0.3128, 0.7327], ["O", 0.0085, 0.485, 0.961], ["O", 0.8509, 0.7353, 0.76], ["Zr", 0.969, 0.696, 0.7329], ["O", 0.5953, 0.8023, 0.9007], ["O", 0.7963, 0.226, 0.8229], ["O", 0.8514, 0.6619, 0.9567], ["O", 0.0677, 0.3613, 0.7941], ["O", 0.5002, 0.4896, 0.9616], ["O", 0.6608, 0.2257, 0.7079], ["Pr", 0.1142, 0.5922, 0.8693], ["O", 0.308, 0.9745, 0.8157], ["O", 0.956, 0.4078, 0.6954], ["Zr", 0.9168, 0.7781, 0.8625], ["O", 0.2824, 0.6371, 0.7705], ["Zr", 0.2898, 0.5511, 0.8117], ["Pr", 0.4386, 0.8341, 0.9317], ["O", 0.955, 0.2192, 0.7333], ["Zr", 0.8525, 0.4896, 0.6695], ["Pr", 0.7767, 0.7695, 0.6748], ["Zr", 0.5204, 0.1673, 0.9334], ["Pr", 0.2527, 0.8973, 0.6689], ["Zr", 0.3296, 0.4234, 0.8729], ["O", 0.6037, 0.9673, 0.8519], ["O", 0.8019, 0.4015, 0.8663], ["Pr", 0.2762, 0.0502, 0.868], ["O", 0.4388, 0.908, 0.7672], ["O", 0.9174, 0.4996, 0.7542], ["Pr", 0.6344, 0.002, 0.8018], ["O", 0.3583, 0.0624, 0.7045], ["O", 0.5212, 0.3428, 0.9106], ["O", 0.9778, 0.9601, 0.6488], ["O", 0.1117, 0.6905, 0.6961], ["O", 0.3677, 0.0086, 0.91], ["O", 0.8612, 0.6539, 0.6461], ["O", 0.8376, 0.6477, 0.8958], ["Zr", 0.2087, 0.0599, 0.7332], ["O", 0.2252, 0.2388, 0.9], ["Zr", 0.9946, 0.1903, 0.8245], ["Zr", 0.1739, 0.5033, 0.9374], ["O", 0.1731, 0.3879, 0.8441], ["Pr", 0.6871, 0.6555, 0.8001], ["Zr", 0.2486, 0.8159, 0.79], ["O", 0.0158, 0.5212, 0.6448], ["Zr", 0.5679, 0.7658, 0.8586], ["O", 0.8624, 0.1665, 0.6476], ["O", 0.6126, 0.7793, 0.7521], ["O", 0.889, 0.6592, 0.8259], ["O", 0.3005, 0.5677, 0.7123], ["O", 0.1556, 0.6416, 0.8171], ["O", 0.8518, 0.0326, 0.7957], ["Pr", 0.9867, 0.1281, 0.9113], ["O", 0.0125, 0.956, 0.8898], ["O", 0.1707, 0.3792, 0.6527], ["O", 0.238, 0.2314, 0.7098], ["O", 0.3022, 0.1426, 0.649], ["Pr", 0.4576, 0.3068, 0.6783], ["O", 0.1206, 0.1128, 0.8283], ["O", 0.1784, 0.3287, 0.9584], ["Pr", 0.6581, 0.0324, 0.6728], ["O", 0.3617, 0.1799, 0.9596], ["O", 0.0268, 0.9037, 0.714], ["O", 0.5256, 0.0298, 0.9618]]}, "structure_after_r2scan": {"lattice_angstrom": [[9.567, 5.524, 0.0], [-9.567, 5.524, 0.0], [0.0, 0.0, 46.091]], "sites_fractional": [["Ga", 0.9995, 0.5009, 0.606], ["Ga", 0.1628, 0.8319, 0.5972], ["Ga", 0.9971, 0.0006, 0.6106], ["Ga", 0.1677, 0.3458, 0.6129], ["Ga", 0.3333, 0.6746, 0.6114], ["Ga", 0.3272, 0.1672, 0.6094], ["Ga", 0.5015, 0.5019, 0.6128], ["Ga", 0.6644, 0.834, 0.6092], ["Ga", 0.4968, 0.0012, 0.6077], ["Ga", 0.6645, 0.3328, 0.6095], ["Ga", 0.8339, 0.6638, 0.6071], ["Ga", 0.837, 0.1689, 0.6095], ["N", 0.1676, 0.667, 0.5929], ["N", 0.3299, 0.0023, 0.5936], ["N", 0.1623, 0.1731, 0.5969], ["N", 0.3359, 0.5074, 0.5975], ["N", 0.4977, 0.8344, 0.5949], ["N", 0.4972, 0.3324, 0.5959], ["N", 0.6665, 0.6665, 0.5957], ["N", 0.8326, 0.9998, 0.5949], ["N", 0.6672, 0.1676, 0.5955], ["N", 0.8304, 0.4967, 0.5936], ["N", 0.9973, 0.836, 0.5936], ["N", 0.0019, 0.3353, 0.5947], ["Ga", 0.1676, 0.6639, 0.5508], ["Ga", 0.3361, 0.0036, 0.551], ["Ga", 0.1655, 0.1684, 0.5539], ["Ga", 0.3338, 0.5005, 0.5543], ["Ga", 0.4996, 0.8327, 0.5528], ["Ga", 0.5001, 0.3342, 0.5534], ["Ga", 0.6651, 0.666, 0.5532], ["Ga", 0.8329, 0.9999, 0.553], ["Ga", 0.668, 0.1677, 0.553], ["Ga", 0.8322, 0.4988, 0.5519], ["Ga", 0.9964, 0.8342, 0.551], ["Ga", 0.0008, 0.3323, 0.5527], ["N", 0.0, 0.5, 0.5385], ["N", 0.1667, 0.8333, 0.5385], ["N", 0.0, 0.0, 0.5385], ["N", 0.1667, 0.3333, 0.5385], ["N", 0.3333, 0.6667, 0.5385], ["N", 0.3333, 0.1667, 0.5385], ["N", 0.5, 0.5, 0.5385], ["N", 0.6667, 0.8333, 0.5385], ["N", 0.5, 0.0, 0.5385], ["N", 0.6667, 0.3333, 0.5385], ["N", 0.8333, 0.6667, 0.5385], ["N", 0.8333, 0.1667, 0.5385], ["Ga", 0.0, 0.5, 0.496], ["Ga", 0.1667, 0.8333, 0.496], ["Ga", 0.0, 0.0, 0.496], ["Ga", 0.1667, 0.3333, 0.496], ["Ga", 0.3333, 0.6667, 0.496], ["Ga", 0.3333, 0.1667, 0.496], ["Ga", 0.5, 0.5, 0.496], ["Ga", 0.6667, 0.8333, 0.496], ["Ga", 0.5, 0.0, 0.496], ["Ga", 0.6667, 0.3333, 0.496], ["Ga", 0.8333, 0.6667, 0.496], ["Ga", 0.8333, 0.1667, 0.496], ["N", 0.1667, 0.6667, 0.4822], ["N", 0.3333, 1.0, 0.4822], ["N", 0.1667, 0.1667, 0.4822], ["N", 0.3333, 0.5, 0.4822], ["N", 0.5, 0.8333, 0.4822], ["N", 0.5, 0.3333, 0.4822], ["N", 0.6667, 0.6667, 0.4822], ["N", 0.8333, 1.0, 0.4822], ["N", 0.6667, 0.1667, 0.4822], ["N", 0.8333, 0.5, 0.4822], ["N", 0.0, 0.8333, 0.4822], ["N", 1.0, 0.3333, 0.4822], ["Ga", 0.1667, 0.6667, 0.4397], ["Ga", 0.3333, 1.0, 0.4397], ["Ga", 0.1667, 0.1667, 0.4397], ["Ga", 0.3333, 0.5, 0.4397], ["Ga", 0.5, 0.8333, 0.4397], ["Ga", 0.5, 0.3333, 0.4397], ["Ga", 0.6667, 0.6667, 0.4397], ["Ga", 0.8333, 1.0, 0.4397], ["Ga", 0.6667, 0.1667, 0.4397], ["Ga", 0.8333, 0.5, 0.4397], ["Ga", 0.0, 0.8333, 0.4397], ["Ga", 1.0, 0.3333, 0.4397], ["N", 0.0, 0.5, 0.4258], ["N", 0.1667, 0.8333, 0.4258], ["N", 0.0, 0.0, 0.4258], ["N", 0.1667, 0.3333, 0.4258], ["N", 0.3333, 0.6667, 0.4258], ["N", 0.3333, 0.1667, 0.4258], ["N", 0.5, 0.5, 0.4258], ["N", 0.6667, 0.8333, 0.4258], ["N", 0.5, 0.0, 0.4258], ["N", 0.6667, 0.3333, 0.4258], ["N", 0.8333, 0.6667, 0.4258], ["N", 0.8333, 0.1667, 0.4258], ["Ga", 0.0, 0.5, 0.3833], ["Ga", 0.1667, 0.8333, 0.3833], ["Ga", 0.0, 0.0, 0.3833], ["Ga", 0.1667, 0.3333, 0.3833], ["Ga", 0.3333, 0.6667, 0.3833], ["Ga", 0.3333, 0.1667, 0.3833], ["Ga", 0.5, 0.5, 0.3833], ["Ga", 0.6667, 0.8333, 0.3833], ["Ga", 0.5, 0.0, 0.3833], ["Ga", 0.6667, 0.3333, 0.3833], ["Ga", 0.8333, 0.6667, 0.3833], ["Ga", 0.8333, 0.1667, 0.3833], ["N", 0.1667, 0.6667, 0.3695], ["N", 0.3333, 1.0, 0.3695], ["N", 0.1667, 0.1667, 0.3695], ["N", 0.3333, 0.5, 0.3695], ["N", 0.5, 0.8333, 0.3695], ["N", 0.5, 0.3333, 0.3695], ["N", 0.6667, 0.6667, 0.3695], ["N", 0.8333, 1.0, 0.3695], ["N", 0.6667, 0.1667, 0.3695], ["N", 0.8333, 0.5, 0.3695], ["N", 0.0, 0.8333, 0.3695], ["N", 1.0, 0.3333, 0.3695], ["H", 0.3333, 1.0, 0.3473], ["H", 0.1667, 0.1667, 0.3473], ["H", 0.3333, 0.5, 0.3473], ["H", 0.5, 0.8333, 0.3473], ["H", 0.6667, 0.6667, 0.3473], ["H", 0.6667, 0.1667, 0.3473], ["H", 0.8333, 0.5, 0.3473], ["H", 0.0, 0.8333, 0.3473], ["H", 1.0, 0.3333, 0.3473], ["Ga", 0.0001, 0.5013, 0.0006], ["Ga", 0.1732, 0.8329, 1.0], ["Ga", 0.0022, 0.9982, 0.9949], ["Ga", 0.1688, 0.33, 0.9997], ["Ga", 0.3323, 0.6636, 0.0024], ["Ga", 0.3368, 0.1645, 0.0003], ["Ga", 0.5012, 0.4991, 0.0012], ["Ga", 0.6616, 0.8292, 0.997], ["Ga", 0.5011, 0.001, 0.0008], ["Ga", 0.6683, 0.335, 0.9996], ["Ga", 0.8352, 0.6657, 0.9969], ["Ga", 0.8335, 0.165, 0.0072], ["N", 0.1653, 0.6637, 0.0153], ["N", 0.3367, 0.0014, 0.0149], ["N", 0.1664, 0.1625, 0.0126], ["N", 0.3325, 0.4955, 0.0148], ["N", 0.5002, 0.8336, 0.0141], ["N", 0.5019, 0.3321, 0.0144], ["N", 0.6698, 0.6674, 0.013], ["N", 0.8342, 0.9966, 0.012], ["N", 0.6687, 0.1683, 0.0147], ["N", 0.8339, 0.5008, 0.0136], ["N", 0.0016, 0.8336, 0.012], ["N", 0.0027, 0.3324, 0.0138], ["Ga", 0.1665, 0.667, 0.0567], ["Ga", 0.3333, 0.0001, 0.0565], ["Ga", 0.1662, 0.1652, 0.0554], ["Ga", 0.3334, 0.4992, 0.0566], ["Ga", 0.5005, 0.8336, 0.0561], ["Ga", 0.5, 0.3331, 0.0563], ["Ga", 0.6679, 0.667, 0.0554], ["Ga", 0.8337, 0.9967, 0.0558], ["Ga", 0.6652, 0.1672, 0.0572], ["Ga", 0.8332, 0.5011, 0.0558], ["Ga", 0.9998, 0.8331, 0.0547], ["Ga", 0.0024, 0.3353, 0.0569], ["N", 0.0, 0.5, 0.0702], ["N", 0.1667, 0.8333, 0.0702], ["N", 0.0, 0.0, 0.0702], ["N", 0.1667, 0.3333, 0.0702], ["N", 0.3333, 0.6667, 0.0702], ["N", 0.3333, 0.1667, 0.0702], ["N", 0.5, 0.5, 0.0702], ["N", 0.6667, 0.8333, 0.0702], ["N", 0.5, 0.0, 0.0702], ["N", 0.6667, 0.3333, 0.0702], ["N", 0.8333, 0.6667, 0.0702], ["N", 0.8333, 0.1667, 0.0702], ["Ga", 0.0, 0.5, 0.1127], ["Ga", 0.1667, 0.8333, 0.1127], ["Ga", 0.0, 0.0, 0.1127], ["Ga", 0.1667, 0.3333, 0.1127], ["Ga", 0.3333, 0.6667, 0.1127], ["Ga", 0.3333, 0.1667, 0.1127], ["Ga", 0.5, 0.5, 0.1127], ["Ga", 0.6667, 0.8333, 0.1127], ["Ga", 0.5, 0.0, 0.1127], ["Ga", 0.6667, 0.3333, 0.1127], ["Ga", 0.8333, 0.6667, 0.1127], ["Ga", 0.8333, 0.1667, 0.1127], ["N", 0.1667, 0.6667, 0.1266], ["N", 0.3333, 1.0, 0.1266], ["N", 0.1667, 0.1667, 0.1266], ["N", 0.3333, 0.5, 0.1266], ["N", 0.5, 0.8333, 0.1266], ["N", 0.5, 0.3333, 0.1266], ["N", 0.6667, 0.6667, 0.1266], ["N", 0.8333, 1.0, 0.1266], ["N", 0.6667, 0.1667, 0.1266], ["N", 0.8333, 0.5, 0.1266], ["N", 0.0, 0.8333, 0.1266], ["N", 1.0, 0.3333, 0.1266], ["Ga", 0.1667, 0.6667, 0.169], ["Ga", 0.3333, 1.0, 0.169], ["Ga", 0.1667, 0.1667, 0.169], ["Ga", 0.3333, 0.5, 0.169], ["Ga", 0.5, 0.8333, 0.169], ["Ga", 0.5, 0.3333, 0.169], ["Ga", 0.6667, 0.6667, 0.169], ["Ga", 0.8333, 1.0, 0.169], ["Ga", 0.6667, 0.1667, 0.169], ["Ga", 0.8333, 0.5, 0.169], ["Ga", 0.0, 0.8333, 0.169], ["Ga", 1.0, 0.3333, 0.169], ["N", 0.0, 0.5, 0.1829], ["N", 0.1667, 0.8333, 0.1829], ["N", 0.0, 0.0, 0.1829], ["N", 0.1667, 0.3333, 0.1829], ["N", 0.3333, 0.6667, 0.1829], ["N", 0.3333, 0.1667, 0.1829], ["N", 0.5, 0.5, 0.1829], ["N", 0.6667, 0.8333, 0.1829], ["N", 0.5, 0.0, 0.1829], ["N", 0.6667, 0.3333, 0.1829], ["N", 0.8333, 0.6667, 0.1829], ["N", 0.8333, 0.1667, 0.1829], ["Ga", 0.0, 0.5, 0.2254], ["Ga", 0.1667, 0.8333, 0.2254], ["Ga", 0.0, 0.0, 0.2254], ["Ga", 0.1667, 0.3333, 0.2254], ["Ga", 0.3333, 0.6667, 0.2254], ["Ga", 0.3333, 0.1667, 0.2254], ["Ga", 0.5, 0.5, 0.2254], ["Ga", 0.6667, 0.8333, 0.2254], ["Ga", 0.5, 0.0, 0.2254], ["Ga", 0.6667, 0.3333, 0.2254], ["Ga", 0.8333, 0.6667, 0.2254], ["Ga", 0.8333, 0.1667, 0.2254], ["N", 0.1667, 0.6667, 0.2393], ["N", 0.3333, 1.0, 0.2393], ["N", 0.1667, 0.1667, 0.2393], ["N", 0.3333, 0.5, 0.2393], ["N", 0.5, 0.8333, 0.2393], ["N", 0.5, 0.3333, 0.2393], ["N", 0.6667, 0.6667, 0.2393], ["N", 0.8333, 1.0, 0.2393], ["N", 0.6667, 0.1667, 0.2393], ["N", 0.8333, 0.5, 0.2393], ["N", 0.0, 0.8333, 0.2393], ["N", 1.0, 0.3333, 0.2393], ["H", 0.3333, 1.0, 0.2614], ["H", 0.1667, 0.1667, 0.2614], ["H", 0.3333, 0.5, 0.2614], ["H", 0.5, 0.8333, 0.2614], ["H", 0.6667, 0.6667, 0.2614], ["H", 0.6667, 0.1667, 0.2614], ["H", 0.8333, 0.5, 0.2614], ["H", 0.0, 0.8333, 0.2614], ["H", 1.0, 0.3333, 0.2614], ["O", 0.5358, 0.5481, 0.8673], ["Zr", 0.1701, 0.5519, 0.6781], ["Zr", 0.7135, 0.1739, 0.8654], ["Zr", 0.3447, 0.3288, 0.9369], ["Pr", 0.8695, 0.4512, 0.807], ["Pr", 0.6354, 0.6525, 0.9276], ["O", 0.8896, 0.1441, 0.866], ["Pr", 0.1854, 0.369, 0.7504], ["O", 0.3168, 0.6429, 0.9634], ["O", 0.1337, 0.1316, 0.7646], ["O", 0.6222, 0.4195, 0.8149], ["Pr", 0.0255, 0.1662, 0.6794], ["Zr", 0.5947, 0.3892, 0.8584], ["O", 0.0975, 0.7925, 0.8694], ["O", 0.4923, 0.7174, 0.8133], ["O", 0.5098, 0.4859, 0.6517], ["O", 0.3758, 0.2931, 0.8509], ["O", 0.6903, 0.195, 0.91], ["O", 0.657, 0.8358, 0.6487], ["O", 0.2048, 0.8381, 0.9618], ["Zr", 0.4284, 0.7429, 0.7417], ["O", 0.5314, 0.1842, 0.8588], ["O", 0.3411, 0.4976, 0.9145], ["O", 0.8107, 0.5923, 0.7027], ["O", 0.8093, 0.9769, 0.701], ["O", 0.6888, 0.1605, 0.7608], ["O", 0.4689, 0.9965, 0.6466], ["O", 0.35, 0.4331, 0.7899], ["O", 0.3912, 0.1421, 0.7582], ["O", 0.6794, 0.346, 0.6501], ["Pr", 0.3233, 0.2099, 0.8021], ["O", 0.2977, 0.6999, 0.65], ["O", 0.4811, 0.9025, 0.7132], ["Pr", 0.8275, 0.4408, 0.9243], ["O", 0.1917, 0.6676, 0.9134], ["O", 0.1419, 0.8362, 0.7579], ["Pr", 0.0476, 0.8312, 0.9312], ["O", 0.7432, 0.7948, 0.844], ["O", 0.637, 0.8168, 0.9583], ["O", 0.0015, 0.9967, 0.9547], ["O", 0.6684, 0.3251, 0.9602], ["O", 0.0159, 0.3863, 0.9066], ["O", 0.3339, 0.6183, 0.8582], ["Pr", 0.8688, 0.9639, 0.7499], ["Zr", 0.5057, 0.075, 0.7371], ["Zr", 0.838, 0.3079, 0.7326], ["O", 0.997, 0.481, 0.961], ["O", 0.8401, 0.7307, 0.7604], ["Zr", 0.9601, 0.6929, 0.7349], ["O", 0.5712, 0.794, 0.9009], ["O", 0.7858, 0.2213, 0.8226], ["O", 0.8393, 0.6592, 0.9565], ["O", 0.0631, 0.3604, 0.7942], ["O", 0.4894, 0.4861, 0.9616], ["O", 0.6554, 0.223, 0.708], ["Pr", 0.1012, 0.5806, 0.8694], ["O", 0.2914, 0.9731, 0.8171], ["O", 0.9532, 0.4104, 0.6959], ["Zr", 0.9028, 0.7693, 0.8629], ["O", 0.2736, 0.635, 0.7715], ["Zr", 0.2736, 0.5434, 0.8121], ["Pr", 0.4205, 0.8303, 0.9319], ["O", 0.9587, 0.221, 0.7322], ["Zr", 0.8532, 0.494, 0.6697], ["Pr", 0.8023, 0.7873, 0.6763], ["Zr", 0.5141, 0.165, 0.9327], ["Pr", 0.2533, 0.9002, 0.6682], ["Zr", 0.319, 0.4187, 0.8728], ["O", 0.5923, 0.964, 0.8513], ["O", 0.7962, 0.4025, 0.8653], ["Pr", 0.2609, 0.0439, 0.8679], ["O", 0.4295, 0.9063, 0.7687], ["O", 0.9028, 0.4931, 0.7546], ["Pr", 0.6307, 0.9919, 0.8011], ["O", 0.3527, 0.0543, 0.7051], ["O", 0.5151, 0.3439, 0.9113], ["O", 0.9905, 0.975, 0.6503], ["O", 0.1112, 0.6923, 0.6956], ["O", 0.3601, 0.0064, 0.9099], ["O", 0.8668, 0.6601, 0.6459], ["O", 0.8235, 0.6421, 0.8972], ["Zr", 0.2056, 0.06, 0.7333], ["O", 0.2179, 0.2327, 0.9], ["Zr", 0.9865, 0.1872, 0.825], ["Zr", 0.1622, 0.4988, 0.9374], ["O", 0.1557, 0.384, 0.8456], ["Pr", 0.6746, 0.6534, 0.8008], ["Zr", 0.2386, 0.8142, 0.7917], ["O", 0.0152, 0.523, 0.6451], ["Zr", 0.5543, 0.7636, 0.8585], ["O", 0.8521, 0.1661, 0.6488], ["O", 0.6138, 0.7922, 0.7566], ["O", 0.8726, 0.654, 0.8261], ["O", 0.2972, 0.5686, 0.7141], ["O", 0.1382, 0.6345, 0.8175], ["O", 0.8499, 0.0275, 0.7968], ["Pr", 0.9818, 0.1275, 0.9111], ["O", 0.0003, 0.9494, 0.8899], ["O", 0.1643, 0.3792, 0.6532], ["O", 0.238, 0.2316, 0.7099], ["O", 0.3072, 0.1365, 0.6486], ["Pr", 0.4586, 0.2991, 0.6788], ["O", 0.1144, 0.1134, 0.8296], ["O", 0.1687, 0.3244, 0.9585], ["Pr", 0.6509, 0.0181, 0.6741], ["O", 0.3559, 0.1786, 0.9599], ["O", 0.0186, 0.9038, 0.7154], ["O", 0.5184, 0.0271, 0.9615]]}, "definitions": "The barrier for holes is the channel's valence edge less the insulator's, and that for electrons is the insulator's conduction edge less the channel's. By our own rule, the glass's valence edge passes over one filled level for every 20 anions, which in oxides usually puts it 0.2 to 0.7 eV under the highest, and with nitrogen can put it further. Its conduction edge passes over up to as many empty levels that are spread over fewer than ten atoms.", "run_times": ["r²SCAN and HSE06 on the channel's crystal in our DFT code (4 atoms): 11 s on 16 vCPUs (Intel Xeon).", "melt, quench and vibrations of the glass with PET-MAD, 6 runs (99 atoms): 1,091 to 2,233 s each on 4 vCPUs (AMD EPYC, Intel Xeon).", "r²SCAN relaxation of the glass in our DFT code, 6 runs (99 atoms): 152 to 2,165 s each on 16 vCPUs (AMD EPYC, Intel Xeon).", "levels of the glass in our DFT code, once with HSE06 and twice with dielectric-dependent PBE0, 6 runs (99 atoms): 219 to 411 s each on 16 vCPUs (AMD EPYC, Intel Xeon).", "melt and quench of the insulator on the channel with PET-MAD, 10 runs (276 atoms): 781 to 1,688 s each on 16 vCPUs (AMD EPYC, Intel Xeon).", "r²SCAN relaxation of the stack in our DFT code, 10 runs (366 atoms): 425 to 1,425 s each on 16 vCPUs (Intel Xeon)."]}